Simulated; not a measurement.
{"formula": "Ti5Te8", "space_group": "C2/m", "property": "magnetic ground state among collinear orders", "method": {"name": "r²SCAN+rVV10", "program": "dft", "known_error": "On metals with no moment on V to Ni or in an f shell in our tests, it told rightly whether a magnet has a net moment or is an antiferromagnet in 4 of 7, gave moments to 7 of 18 that have no magnetic order, and made weak magnets' moments several times too large. Its competing phases and elements may have used one too. Put on one zero, their energies agreed within 0.13 meV per atom in nine of ten, but about one magnetic run in fifty ended in another state."}, "notes": ["The moments are spins alone, and a site's is that within a sphere whose radius is about 0.4 of its atom's shortest bond.", "A label such as Ti2 counts that element's sites, in the structure's order.", "The values with spin–orbit coupling rest on a further run, with no atom moved and the spins started along c. All the others leave it out.", "r²SCAN+rVV10 can give a metal moments that are too large, or that the real one lacks, and can choose the wrong order."], "caution": "Some of these results are doubtful; see the notes after them.", "structure": {"cell": {"a": 12.683, "b": 7.847, "c": 9.167, "beta": 132.86}, "sites": [["Ti", "2a", 0, 0, 0], ["Ti", "4h", 0, 0.2846, 0.5], ["Ti", "4i", 0.2558, 0, 0.0218], ["Te", "4i", 0.0347, 0, 0.3351], ["Te", "4i", 0.4477, 0, 0.6748], ["Te", "8j", 0.2056, 0.2548, 0.1727]], "relaxed_in": "r²SCAN+rVV10", "starting_structure": "a calculated one from the Materials Project"}, "values": {"magnetic_order": "antiferromagnetic", "kind_of_order_is_decided_in_this_method": true, "net_moment_μB_per_formula_unit": 0.0, "site_moments_μB": {"Ti2": [0.68, -0.68], "Ti3": [0.36, -0.36], "Te2": [0.04, -0.04]}, "with_spin_orbit": {"sizes_of_spin_moments_μB": {"Ti": {"from": 0.0, "to": 0.69}}}, "without_it_on_the_same_k_points": {"sizes_of_spin_moments_μB": {"Ti": {"from": 0.0, "to": 0.68}}}, "list_of_orders": [{"order": "the ground state's order (spins opposed in none of the Ti2–Ti2 pairs at 3.38 Å, all of the Ti3–Ti3 pairs at 3.94 Å, all at 6.19 Å and none of the Ti2–Ti2 pairs at 6.36 Å)", "energy_meV_per_magnetic_atom": -5.2}, {"order": "spins opposed in none of the Ti2–Ti2 pairs at 3.38 Å, half of the Ti3–Ti3 pairs at 3.94 Å, none at 6.19 Å and half of the Ti2–Ti2 pairs at 6.36 Å (0.2 to 0.6 μB on Ti)", "energy_meV_per_magnetic_atom": -0.2}, {"order": "parallel spins", "energy_meV_per_magnetic_atom": 0}, {"order": "spins opposed in all of the Ti2–Ti2 pairs at 3.38 Å and half at 6.36 Å (0.2 μB on only half of the Ti)", "energy_meV_per_magnetic_atom": 34}]}, "ground_state": {"method": "r²SCAN+rVV10", "program": "dft", "energy_above_hull_meV_per_atom": 0}, "notes_on_the_results": {"notes": ["By their coarse meshes of k-points, the list's energies can be several meV off.", "Spins are parallel out to 3.63 Å, and opposed in all of the Ti3–Ti3 pairs at 3.94 Å and in all of the Ti2–Ti3 pairs at 4.16 Å.", "This is the lowest state found from 24 collinear starts. The list's distances and energies, per magnetic atom, are from rougher runs with fewer k-points, on the structure relaxed from parallel spins. With the two compared states relaxed and with the full k-points, this state lies 6.5 meV per magnetic atom below parallel spins. The list leaves out further states, from +0.9 up. The atoms that count as magnetic here are 4/5 of the Ti."]}}